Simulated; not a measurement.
{"material": "amorphous SiO₂/largely crystalline HfO₂ with an oxide layer of 75% Ta and 25% P", "family": "dipole layers between amorphous silica and largely crystalline hafnia", "design": {"dopant": "Ta", "codopant": "P", "share": 25}, "added_cations_1e14_per_cm2": {"P": 1.81, "Ta": 5.44}, "method": "Learned potentials made this structure. NEP89 quenched the two films, and PET-MAD relaxed them, and then, with every mass set to 25 u, melted the middle of the stack at 5000 K, held it at 3200 K for 4.5 ps, cooled it to 1400 K in 9 ps and then to 100 K, and relaxed it. r²SCAN at 500 eV (PAW, Γ point, dipole correction) then relaxed it for up to 12 steps, towards 0.12 eV/Å. Atoms tagged 0 stayed where the potentials put them, and those tagged 2 moved as one body. The undoped stacks' and crystalline oxides' values were calculated beforehand in the DFT code, with the same PAW files. A threshold shift is the vacuum step of a blank, which is the same stack with a layer of HfO₂, less this stack's. In trials with P alone, no chain of bonds joined the silica to the hafnia in 3 of 16 cells. The shift of such a cell is that of two separate faces with the oxide between them, and not of a bonded gate stack.", "check_against_measurements": "This method missed its check: for six elements, differences between mean shifts were 0.32 V off, where 0.25 was allowed and predicting no change gives 0.44. That supports a large change's direction, and not its size. The other quantities are unchecked.", "limits": "There is no silicon channel, gate metal or fixed charge, and the layer was put at the interface by hand. The potentials have no explicit long-range electrostatics. PET-MAD's energies favour large dipoles more than r²SCAN's do, so it probably exaggerates differences between layers. The slab's free faces can set its gap. The melt's height is fixed by an assumed volume for each oxide, which the added thickness mostly repeats.", "note": "This is one small glass. Its step scatters from glass to glass by 0.6 to 1.2 V, depending on the layer, so only the mean of many is a prediction. A state's shares are as the DFT code divides it among the atoms, and another division would give other shares.", "zero_of_the_shifts": "The blank only adds HfO₂ to HfO₂, which should shift nothing, yet its vacuum step lies 0.26 ± 0.05 V from that of the stack with no layer, for an unknown cause. So the zero of these shifts is unsure by about that much, and those from the blank were mostly more negative than the measured ones. This layer's mean shift is negative from the blank and positive from the stack with no layer, so the calculation doesn't show which way it moves a threshold.", "threshold_shift_of_all_cells_V": {"mean": -0.209, "standard_error": 0.077, "cells": 125, "mean_from_the_stack_with_no_layer": 0.042}, "r2SCAN": {"vacuum_step_hafnia_less_silica_eV": -0.458, "slab_gap_eV": 4.102, "highest_filled_state_shares": {"Si": 0.0, "O": 0.95, "Hf": 0.05, "P": 0.0, "Ta": 0.0}, "lowest_empty_state_shares": {"Si": 0.02, "O": 0.34, "Hf": 0.01, "P": 0.0, "Ta": 0.63}, "threshold_shift_V": -1.564, "largest_force_left_eV_per_angstrom": 0.113, "dopants": {"P": {"effective_coordination_number": 3.94, "oxygen_bond_angstrom": 1.537, "share_of_its_oxygens_on_Si": 0.25, "share_of_its_oxygens_on_Hf": 0.38}, "Ta": {"effective_coordination_number": 4.61, "oxygen_bond_angstrom": 1.908, "share_of_its_oxygens_on_Si": 0.25, "share_of_its_oxygens_on_Hf": 0.57}}, "Si_O_Si_bridges": 43, "oxygens_on_one_Si": 10, "O_O_bonds": 0}, "structure_from_the_learned_potentials": {"cell_angstrom": [10.5, 10.5, 30.0], "elements": "Si O Si O Si O Si Si O O O Si O Si O O O Si O O O O Si O Si O O O O Si O O O O O O Si Si Si Si Si O O O O O Si O O O O O O O O O Si O O O Si Si O O O Si O Si O O Si Si O O Hf Hf O O Hf O Hf O O O O Hf Hf O Hf O Hf O O Hf O O O O O Hf O Hf O O O O Hf O O O O Hf O O Hf O O Hf Hf O O Hf O Hf Hf O Hf O O O Hf O O O Hf O O O O O O Hf Hf O P O O Ta Ta O O O O P Ta Ta Ta O O O O Ta O O O O O O O O O O", "tags": "0101000011111101111111011001100100101110100001111000001000010100110100101212211221211221122211122111212111112212111122111222121212212212221212221111111111111111111111111111", "positions_angstrom": [[3.743, 9.258, 7.319], [4.722, 3.259, 11.227], [0.996, 9.025, 6.478], [2.452, 2.45, 10.262], [5.669, 6.847, 7.485], [3.729, 0.395, 7.533], [1.188, 6.043, 6.158], [9.689, 3.949, 5.927], [7.887, 6.818, 13.514], [1.537, 7.61, 13.016], [5.366, 1.489, 13.062], [8.735, 1.392, 9.352], [2.013, 4.627, 11.77], [1.909, 5.338, 10.288], [6.398, 7.084, 8.91], [6.77, 4.503, 13.076], [2.81, 2.322, 12.808], [5.923, 4.496, 14.473], [0.462, 4.655, 9.879], [9.016, 0.271, 10.479], [4.529, 3.802, 13.975], [0.304, 2.548, 11.949], [3.985, 4.706, 6.28], [7.59, 9.797, 12.433], [1.827, 2.975, 11.703], [5.349, 4.508, 5.354], [6.988, 3.467, 7.188], [8.861, 2.824, 10.133], [1.553, 9.297, 10.754], [10.188, 5.199, 8.593], [9.614, 4.097, 7.554], [9.856, 8.632, 11.945], [8.946, 6.193, 8.877], [3.477, 3.138, 6.518], [0.002, 6.85, 15.115], [4.702, 2.614, 8.6], [4.373, 2.751, 12.755], [7.844, 5.534, 12.487], [3.836, 3.252, 9.846], [4.295, 1.884, 7.215], [9.304, 3.088, 11.683], [2.595, 9.152, 6.17], [4.532, 5.652, 7.53], [8.241, 4.316, 5.222], [0.747, 9.041, 8.088], [3.229, 4.749, 9.525], [1.466, 7.328, 14.641], [8.099, 8.422, 10.109], [9.173, 4.619, 12.208], [8.18, 1.117, 6.183], [0.695, 7.567, 5.811], [9.844, 1.242, 8.193], [0.072, 10.287, 5.99], [0.232, 5.026, 5.341], [1.702, 6.933, 10.035], [2.716, 5.594, 5.755], [6.854, 4.629, 6.036], [5.634, 1.477, 6.403], [7.288, 1.22, 8.594], [8.279, 2.138, 12.528], [9.772, 1.103, 6.541], [8.63, 9.405, 11.243], [5.046, 8.304, 6.983], [3.22, 8.6, 8.712], [7.397, 6.067, 11.041], [7.754, 6.903, 9.723], [6.85, 6.189, 6.546], [1.742, 8.452, 9.354], [0.929, 5.877, 7.769], [10.278, 2.436, 5.743], [0.919, 8.885, 12.201], [7.044, 1.832, 7.098], [6.832, 4.738, 20.842], [3.094, 3.133, 22.766], [8.856, 10.012, 17.197], [1.845, 6.624, 24.352], [5.948, 4.879, 24.776], [7.768, 6.134, 16.289], [3.441, 10.181, 20.57], [0.698, 4.875, 24.778], [1.845, 3.127, 24.352], [7.161, 1.261, 20.473], [8.343, 3.126, 22.766], [9.623, 1.391, 21.117], [6.862, 3.401, 18.631], [9.757, 8.375, 23.248], [7.095, 3.127, 24.353], [1.432, 3.5, 20.046], [8.204, 10.109, 20.571], [0.701, 8.375, 24.772], [4.507, 8.379, 23.248], [5.622, 10.128, 22.962], [3.964, 4.875, 21.057], [6.862, 2.225, 16.955], [9.381, 6.619, 18.97], [0.7, 1.377, 24.775], [8.342, 6.63, 22.766], [2.078, 8.778, 19.978], [6.514, 0.03, 16.844], [5.806, 8.288, 19.186], [3.141, 4.88, 24.724], [8.024, 6.49, 20.634], [0.371, 6.623, 22.962], [4.364, 1.47, 21.18], [6.977, 8.357, 20.876], [1.129, 6.472, 20.232], [8.019, 3.052, 20.5], [9.546, 8.354, 21.09], [0.373, 3.127, 22.962], [3.092, 10.126, 22.764], [10.361, 8.348, 17.477], [9.758, 4.875, 23.249], [8.626, 1.415, 17.495], [8.332, 8.495, 15.875], [0.365, 1.601, 19.494], [4.346, 6.742, 19.179], [8.392, 1.38, 24.724], [1.844, 10.125, 24.349], [0.233, 8.239, 19.493], [9.594, 3.158, 19.166], [4.072, 10.133, 16.247], [9.758, 1.378, 23.248], [5.95, 1.377, 24.778], [7.094, 6.628, 24.351], [5.468, 4.862, 19.191], [3.142, 8.377, 24.723], [3.048, 6.814, 20.643], [3.142, 1.379, 24.717], [6.799, 6.452, 19.009], [8.389, 4.878, 24.721], [4.507, 4.878, 23.249], [2.071, 5.352, 18.14], [8.393, 8.378, 24.724], [8.342, 10.129, 22.767], [0.188, 4.92, 19.206], [5.621, 3.128, 22.964], [3.092, 6.628, 22.766], [5.95, 8.38, 24.775], [1.752, 8.848, 15.24], [0.369, 10.126, 22.962], [10.24, 5.078, 17.182], [4.51, 1.377, 23.246], [7.096, 10.128, 24.353], [5.621, 6.629, 22.961], [5.484, 9.581, 16.232], [4.732, 5.0, 17.191], [7.636, 1.134, 15.012], [3.115, 1.456, 16.656], [3.151, 2.947, 20.686], [4.668, 9.928, 19.088], [5.93, 9.179, 14.759], [7.707, 9.261, 18.716], [5.67, 8.191, 16.914], [1.098, 10.208, 14.829], [9.506, 6.71, 16.766], [6.955, 7.406, 15.094], [3.007, 5.018, 16.636], [2.109, 0.815, 15.081], [4.085, 3.257, 19.166], [6.708, 3.629, 15.552], [4.836, 1.998, 16.987], [7.147, 0.923, 13.336], [4.307, 8.374, 21.184], [9.449, 4.937, 21.025], [0.986, 10.155, 13.256], [2.565, 6.323, 15.259], [2.578, 3.25, 16.174], [1.913, 1.202, 18.013], [1.997, 1.204, 20.626], [10.304, 10.43, 15.534], [10.006, 10.243, 19.164], [5.604, 6.058, 14.805]]}, "structure_after_r2SCAN": {"cell_angstrom": [10.5, 10.5, 30.0], "elements": "Si O Si O Si O Si Si O O O Si O Si O O O Si O O O O Si O Si O O O O Si O O O O O O Si Si Si Si Si O O O O O Si O O O O O O O O O Si O O O Si Si O O O Si O Si O O Si Si O O Hf Hf O O Hf O Hf O O O O Hf Hf O Hf O Hf O O Hf O O O O O Hf O Hf O O O O Hf O O O O Hf O O Hf O O Hf Hf O O Hf O Hf Hf O Hf O O O Hf O O O Hf O O O O O O Hf Hf O P O O Ta Ta O O O O P Ta Ta Ta O O O O Ta O O O O O O O O O O", "tags": "0101000011111101111111011001100100101110100001111000001000010100110100101212211221211221122211122111212111112212111122111222121212212212221212221111111111111111111111111111", "positions_angstrom": [[3.743, 9.258, 7.319], [4.756, 3.277, 11.233], [0.996, 9.025, 6.478], [2.48, 2.447, 10.292], [5.669, 6.847, 7.485], [3.729, 0.395, 7.533], [1.188, 6.043, 6.158], [9.689, 3.949, 5.927], [8.058, 6.8, 13.5], [1.594, 7.574, 12.935], [5.388, 1.51, 13.084], [8.739, 1.397, 9.351], [2.013, 4.639, 11.768], [1.914, 5.336, 10.286], [6.398, 7.084, 8.91], [6.847, 4.518, 13.019], [2.853, 2.39, 12.843], [6.067, 4.513, 14.45], [0.476, 4.647, 9.863], [9.058, 0.277, 10.461], [4.638, 3.855, 13.979], [0.329, 2.525, 11.945], [3.985, 4.706, 6.28], [7.604, 9.782, 12.372], [1.85, 2.985, 11.728], [5.349, 4.508, 5.354], [6.988, 3.467, 7.188], [8.885, 2.831, 10.111], [1.584, 9.305, 10.729], [10.188, 5.199, 8.593], [9.614, 4.097, 7.554], [9.898, 8.646, 11.916], [8.946, 6.193, 8.877], [3.477, 3.138, 6.518], [0.178, 6.794, 15.084], [4.702, 2.614, 8.6], [4.423, 2.79, 12.775], [7.936, 5.546, 12.462], [3.854, 3.252, 9.864], [4.295, 1.884, 7.215], [9.329, 3.068, 11.668], [2.595, 9.152, 6.17], [4.532, 5.652, 7.53], [8.241, 4.316, 5.222], [0.747, 9.041, 8.088], [3.237, 4.743, 9.527], [1.621, 7.274, 14.56], [8.148, 8.444, 10.05], [9.241, 4.61, 12.161], [8.18, 1.117, 6.183], [0.695, 7.567, 5.811], [9.844, 1.242, 8.193], [0.072, 10.287, 5.99], [0.232, 5.026, 5.341], [1.704, 6.929, 10.017], [2.716, 5.594, 5.755], [6.854, 4.629, 6.036], [5.634, 1.477, 6.403], [7.288, 1.22, 8.594], [8.273, 2.119, 12.469], [9.772, 1.103, 6.541], [8.667, 9.407, 11.21], [5.046, 8.304, 6.983], [3.22, 8.6, 8.712], [7.44, 6.112, 11.047], [7.767, 6.923, 9.715], [6.85, 6.189, 6.546], [1.744, 8.448, 9.349], [0.929, 5.877, 7.769], [10.278, 2.436, 5.743], [0.966, 8.868, 12.174], [7.044, 1.832, 7.098], [7.14, 4.722, 20.773], [3.447, 3.12, 22.696], [9.112, 10.001, 17.16], [2.198, 6.612, 24.282], [6.301, 4.867, 24.706], [7.937, 6.146, 16.292], [3.753, 10.177, 20.512], [1.052, 4.863, 24.709], [2.199, 3.114, 24.282], [7.49, 1.242, 20.434], [8.696, 3.114, 22.697], [9.961, 1.35, 21.062], [7.136, 3.388, 18.563], [10.11, 8.362, 23.178], [7.448, 3.115, 24.283], [1.744, 3.474, 19.942], [8.54, 10.088, 20.523], [1.054, 8.363, 24.703], [4.861, 8.366, 23.178], [5.975, 10.116, 22.893], [4.292, 4.863, 20.977], [7.101, 2.221, 16.888], [9.657, 6.609, 18.918], [1.054, 1.365, 24.705], [8.695, 6.618, 22.696], [2.381, 8.757, 19.976], [6.741, 0.031, 16.833], [6.082, 8.277, 19.19], [3.494, 4.868, 24.654], [8.325, 6.465, 20.587], [0.724, 6.611, 22.893], [4.685, 1.46, 21.106], [7.312, 8.336, 20.848], [1.458, 6.436, 20.092], [8.322, 3.037, 20.434], [9.9, 8.354, 21.019], [0.726, 3.115, 22.892], [3.445, 10.114, 22.695], [10.626, 8.309, 17.409], [10.111, 4.863, 23.179], [8.869, 1.407, 17.374], [8.562, 8.478, 15.842], [0.681, 1.579, 19.453], [4.598, 6.72, 19.093], [8.745, 1.368, 24.654], [2.197, 10.113, 24.28], [0.556, 8.216, 19.413], [9.887, 3.111, 19.1], [4.294, 10.092, 16.218], [10.111, 1.365, 23.179], [6.303, 1.365, 24.708], [7.447, 6.615, 24.281], [5.74, 4.856, 19.118], [3.496, 8.365, 24.653], [3.349, 6.82, 20.583], [3.495, 1.366, 24.648], [7.07, 6.457, 18.974], [8.742, 4.866, 24.651], [4.861, 4.866, 23.179], [2.278, 5.29, 17.949], [8.746, 8.365, 24.654], [8.695, 10.116, 22.697], [0.472, 4.876, 19.118], [5.975, 3.115, 22.894], [3.446, 6.615, 22.696], [6.304, 8.368, 24.705], [1.934, 8.792, 15.155], [0.722, 10.114, 22.893], [10.39, 5.022, 17.13], [4.863, 1.365, 23.177], [7.449, 10.115, 24.284], [5.974, 6.617, 22.891], [5.719, 9.584, 16.22], [4.95, 4.957, 17.121], [7.769, 1.115, 14.94], [3.356, 1.417, 16.578], [3.465, 2.936, 20.624], [4.944, 9.918, 19.01], [6.158, 9.214, 14.738], [7.963, 9.266, 18.681], [5.913, 8.188, 16.882], [1.301, 10.169, 14.78], [9.704, 6.679, 16.756], [7.148, 7.408, 15.094], [3.25, 4.968, 16.478], [2.344, 0.745, 15.003], [4.391, 3.221, 19.1], [6.892, 3.627, 15.479], [5.071, 1.986, 16.875], [7.166, 0.893, 13.311], [4.67, 8.362, 21.089], [9.771, 4.919, 20.952], [1.096, 10.134, 13.217], [2.758, 6.274, 15.1], [2.789, 3.194, 16.071], [2.179, 1.149, 17.951], [2.314, 1.194, 20.576], [10.53, 10.422, 15.516], [10.29, 10.229, 19.075], [5.779, 6.077, 14.794]]}, "run_times": ["melt and quench of 2 cells with the learned potential PET-MAD, 64 runs (172 atoms): 3,131 to 8,071 s each on 4 vCPUs (AMD EPYC).", "r²SCAN relaxation, 128 runs (172 atoms): 114 to 1,486 s each on 16 vCPUs (AMD EPYC, Intel Xeon).", "HSE06 single point, 4 runs (172 atoms): 612 to 1,026 s each on 16 vCPUs (AMD EPYC, Intel Xeon)."]}